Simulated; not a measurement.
{"formula": "TiSe5", "space_group": "Cmcm", "property": "lattice thermal conductivity", "of": {"temperature_K": 600}, "method": {"name": "the phonons' Boltzmann equation with three-phonon, four-phonon and isotope scattering but none by electrons, and wave-like tunnelling between branches, on forces from r²SCAN+rVV10", "program": "The DFT code, phono3py 4.13 and FourPhonon 1.3, with our own scripts for the force constants", "known_error": "In our test of r²SCAN+rVV10 near 300 K on 14 crystals of layers or chains, and none of molecules, it was typically a factor of 1.4 from the measured value, and mostly too high. None of those was a metal or a magnet, or held hydrogen."}, "notes": ["The conductivity is a mean over directions, for the perfect lattice as it is at 0 K, whether or not that survives to this temperature.", "The force constants were fitted to the forces in 118 randomly displaced supercells, without the long-range forces of Born charges, which need a gap.", "Across weak bonds the value is the least sure: in three layered crystals, other random supercells moved it by 11 to 24%, and the ratio of the best direction to the worst by up to 37%.", "The strongest bonds set the cubic forces' share, which says little of a loosely held atom.", "The carriers' medians are weighted by the heat that each mode carries, and that of the free path needn't be the product of the other two. These medians follow whichever modes still carry the heat, so more scattering can raise them.", "The carriers' speed along a direction is only its part that way, and the figures that name no direction are of the mean.", "Branches are counted from the lowest at each wavevector.", "The phonons' mesh has 750 wavevectors, and a listed mode's share of the heat is that of all its equivalent wavevectors together. The modes nearest Γ also stand for the longer waves that the mesh misses, so their shares, and those of the lowest frequencies, depend on the mesh. The four-phonon rates are sampled at random, so the lifetime and share of a mode that is scattered mostly that way can be far off.", "Tunnelling between branches is in the conductivity, and is left out of the shares of the heat and of the medians.", "The grains' walls are taken to scatter every phonon. The values by axis within one grain have the bulk crystal's tunnelling.", "An element's sites are numbered in the order in which the structure lists them.", "The heat capacity and the diffusivity too are the vibrations' alone.", "The supercells' electrons are smeared by 0.2 eV, which weakens any anomaly that comes from the Fermi surface.", "Wavevectors q are in the reciprocal axes of the conventional cell. After ≡ comes the shortest equivalent one."], "caution": "Some of these results are doubtful; see the notes after them.", "values": {"conductivity_W_per_m_K": 1.8, "conductivity_by_axis_W_per_m_K": {"a": 3.5, "b": 0.43, "c": 1.5}, "isotopically_pure_conductivity_W_per_m_K": 1.8, "conductivity_in_100_nm_grains_W_per_m_K": 1.6, "conductivity_by_axis_within_one_100_nm_grain_W_per_m_K": {"a": 3.1, "b": 0.32, "c": 1.3}, "frequency_below_which_heat_is_carried_in_100_nm_grains_cm-1": {"50%": 57, "90%": 123}, "percent_of_heat_by_the_lowest_three_branches_in_100_nm_grains": 39, "lattice_thermal_diffusivity_mm2_per_s": 1.1, "isochoric_heat_capacity_MJ_per_m3_K": 1.68, "heat_carriers": {"median_free_path_nm": 8.9, "median_speed_km_per_s": 2.0, "median_lifetime_ps": 4.4, "percent_of_heat_capacity_that_carries_half_the_heat": 3.3}, "heat_carriers_along_the_best_direction": {"median_speed_km_per_s": 1.7, "median_lifetime_ps": 3.6, "percent_of_heat_capacity_that_carries_half_the_heat": 3.2}, "heat_carriers_along_the_worst_direction": {"median_speed_km_per_s": 1.8, "median_lifetime_ps": 15, "percent_of_heat_capacity_that_carries_half_the_heat": 0.1}, "frequency_below_which_heat_is_carried_cm-1": {"50%": 50, "90%": 120}, "percent_of_heat_by_frequency_cm-1": {"0 to 20": 13, "20 to 40": 28, "40 to 60": 17, "60 to 80": 13, "80 to 100": 10, "100 to 120": 8, "120 to 140": 4, "140 to 160": 2, "over 160": 4}, "percent_of_heat_by_branch": {"1": 18, "2": 14, "3": 11, "4": 14, "5": 8, "6": 4, "7 to 36": 31}, "modes_that_carry_the_most_heat": [{"branch": 4, "at": "q = (1/15, 1/5, 0)", "equivalent_wavevectors": 4, "frequency_cm-1": 31, "speed_km_per_s": 4.6, "lifetime_ps": 13, "percent_of_heat": 2.2}, {"branch": 4, "at": "q = (1/15, 1/5, 1/5)", "equivalent_wavevectors": 8, "frequency_cm-1": 39, "speed_km_per_s": 4.0, "lifetime_ps": 7.9, "percent_of_heat": 1.7}, {"branch": 4, "at": "q = (1/15, 2/5, 0)", "equivalent_wavevectors": 4, "frequency_cm-1": 33, "speed_km_per_s": 4.1, "lifetime_ps": 13, "percent_of_heat": 1.3}, {"branch": 2, "at": "q = (0, 1/5, 1/5)", "equivalent_wavevectors": 4, "frequency_cm-1": 16, "speed_km_per_s": 2.5, "lifetime_ps": 27, "percent_of_heat": 1.2}, {"branch": 4, "at": "q = (1/15, 2/5, 1/5)", "equivalent_wavevectors": 8, "frequency_cm-1": 40, "speed_km_per_s": 3.8, "lifetime_ps": 6.9, "percent_of_heat": 1.2}, {"branch": 3, "at": "q = (0, 1/5, 0)", "equivalent_wavevectors": 2, "frequency_cm-1": 13, "speed_km_per_s": 2.6, "lifetime_ps": 44, "percent_of_heat": 1.1}, {"branch": 4, "at": "q = (1/15, 0, 1/5)", "equivalent_wavevectors": 4, "frequency_cm-1": 38, "speed_km_per_s": 4.0, "lifetime_ps": 7.8, "percent_of_heat": 1.0}, {"branch": 2, "at": "q = (0, 0, 1/5)", "equivalent_wavevectors": 2, "frequency_cm-1": 15, "speed_km_per_s": 2.7, "lifetime_ps": 31, "percent_of_heat": 1.0}], "heat_capacity_weighted_anharmonic_linewidth_percent_of_frequency": 4.7, "cubic_forces_at_classical_thermal_displacements_percent_of_harmonic": 25, "four_phonon_percent_of_heat_carrying_phonons_scattering": 15, "tunnelling_percent_of_conductivity": 9}, "structure": {"cell": {"a": 3.565, "b": 13.451, "c": 12.183}, "sites": [["Ti", "4c", 0, 0.1819, 0.25], ["Se", "4c", 0, 0.8249, 0.25], ["Se", "8f", 0, 0.284, 0.0634], ["Se", "8f", 0, 0.4314, 0.6543]], "relaxed_in": "r²SCAN+rVV10", "starting_structure": "a calculated one, made by putting other elements into a structure from the Materials Project or the Crystallography Open Database and relaxing it with the learned potential PET-OMat"}, "ground_state": {"method": "r²SCAN+rVV10", "program": "dft", "energy_above_hull_meV_per_atom": 4, "magnetic_order": "none"}, "notes_on_the_results": {"notes": ["In r²SCAN+rVV10 the crystal has no gap, or one of under 0.1 eV. Heat that electrons carry, which is most of a good metal's, is left out, and so is their scattering of phonons. In our test, InAs, InSb and black phosphorus, whose calculated gaps are under 0.1 eV, came within 13% of their measured conductivities. Cu, TiC and θ-TaN came within 15% of the lattice's part in published calculations that have that scattering, but W was 4 times as high. Al was about 2 to 3.5 times as high as published even without it. TiN, HfN, TaC and NbC, which were checked for their high values, were 4 to 9 times as high as published lattice parts.", "The conductivity would be 21% higher without four-phonon scattering, and 4% lower in the relaxation-time approximation.", "Our own correction for the longest sound waves, which phono3py's mesh samples poorly, gives 6% of the conductivity.", "Tunnelling isn't calculated again for the mean values without four-phonon scattering, with one isotope of each element and in grains, but is held at 0.17 W/(m K).", "By the fitted force constants, the lowest optical mode at Γ is 29 cm⁻¹, with 100% of its kinetic energy on Se (44% on Se2 and 36% on Se3); and the lowest mode of the waves that double the cell, at the zone-boundary point q = (1, 0, 0) ≡ (0, 1, 0), is 6 cm⁻¹, moving the atoms mostly along c, with 89% of its kinetic energy on Se (44% on Se3 and 34% on Se2) and 11% on Ti. Under 40 cm⁻¹ the fit can be off by tens of cm⁻¹, and can hide a weak instability.", "At 600 K its phonons are strongly damped. Heat then also shifts their frequencies, which is left out, and can change the value by a third or more.", "In its harmonic spectrum, by frozen waves, a mode at Γ or on the zone's boundary is too soft, beside the calculation's noise, to be sure of its frequency or that it's real.", "The remaining notes are on the crystal's structure and ground state.", "The ground state's bands, in r²SCAN+rVV10, touch or overlap only slightly, and that functional can close a real gap."]}, "run_times": {"this_property": ["Drawing of randomly displaced supercells: 2 s on 4 vCPUs (AMD EPYC).", "r²SCAN+rVV10 single point, 122 runs: from 19 s (36 atoms, 18 k-points) to 1.7 min (60 atoms, 18 k-points) on 16 vCPUs, summing to 92 min.", "phono3py and FourPhonon, phonon Boltzmann transport with three-phonon scattering and randomly sampled four-phonon processes, after a fit of force constants to given forces (12 atoms, 750 three-phonon q-points): 4.0 min on 16 vCPUs (Intel Xeon).", "Together these used 26 vCPU-hours."]}}